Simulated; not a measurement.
{"material": "amorphous Si₀.₈Ga₀.₂O₁.₉ on InAs", "family": "amorphous insulators on silicon, germanium and other cubic channels", "design": {"channel": "InAs", "host": "Si", "guest": "Ga", "share": 0.2, "nitrogen": 0}, "what": "one cell of amorphous Si₀.₈Ga₀.₂O₁.₉", "formula": "Ga8O76Si32", "method": "Quenched from the melt with the learned potential PET-MAD, which also gave the vibrations, and relaxed with its cell in r²SCAN (our DFT code). The gap with vibrations is from one snapshot, so its difference from the gap at rest is noisy. A gap is at Γ. It passes over one filled level for every 20 anions, and up to as many empty ones that are spread over fewer than ten atoms. The optical permittivity is from r²SCAN in VASP.", "check_against_measurements": {"summary": "This method failed its check, against internal photoemission from one group on 12 channels and photoemission from seven groups on silicon. Between channels, a change in the insulator's conduction edge over the channel's valence edge was 0.68 eV off (root mean square), where 0.5 was allowed and predicting no change gives 0.70. A change of insulator was 0.69 eV off for electrons, against 0.64, and 0.87 for holes, against 0.92. Without silica, both were about twice as far off as predicting no change. Against internal photoemission, the conduction edges of insulators other than silica lay 0.5 eV too low on silicon, on average, and 0.5 eV too high on germanium. Barriers for holes were 0.7 eV too high on average, and Al₂O₃'s and HfO₂'s on silicon 0.9 to 2.3 eV too high. Nine of the alloy channels weren't compared, SiGe among them. The channel's gap, which the barrier for electrons subtracts, is unchecked, as are the density, the permittivity and the bonds.", "properties": {}}, "caveats": ["By our own rule, a cell is partly crystallised if its cations' strongest Bragg peak is over half a perfect crystal's. Glassy ones have 0.15 to 0.4 of it, and some lie between.", "The hybrid's gaps of these glasses can miss those of real films by about 2 eV either way. Silica's is 9.9 eV against a measured 8.9 (Afanas'ev and Stesmans, 2000)."], "quench_ps": 13.8, "partly_crystallised": false, "density_g_cm3": 2.458, "optical_permittivity_zz": 2.197, "gap_ev": {"r2scan": 4.584, "hse06": 5.797, "dielectric_dependent_pbe0": 8.763, "dielectric_dependent_pbe0_with_vibrations": 8.336}, "cations": {"Ga": {"anions_around": 3.75, "median_bond_angstrom": 1.816}, "Si": {"anions_around": 4.0, "median_bond_angstrom": 1.619}}, "largest_force_left_ev_angstrom": 0.023, "structure_from_learned_potential": {"lattice_angstrom": [[12.221, 0.0, 0.0], [0.0, 12.221, 0.0], [0.0, 0.0, 12.221]], "sites_fractional": [["O", 0.719, 0.6793, 0.9332], ["O", 0.0761, 0.722, 0.027], ["O", 0.714, 0.941, 0.5665], ["O", 0.5171, 0.2623, 0.3415], ["Si", 0.1486, 0.9006, 0.8402], ["Si", 0.0273, 0.8155, 0.5227], ["Ga", 0.9484, 0.4674, 0.0737], ["Si", 0.3159, 0.7399, 0.4097], ["O", 0.4866, 0.1307, 0.1759], ["O", 0.0628, 0.4023, 0.0127], ["O", 0.2629, 0.1829, 0.8395], ["Si", 0.8135, 0.8817, 0.0705], ["O", 0.5675, 0.7765, 0.6335], ["O", 0.2634, 0.4722, 0.0161], ["Ga", 0.1027, 0.5938, 0.4812], ["Si", 0.067, 0.8516, 0.0591], ["Ga", 0.2622, 0.7978, 0.6079], ["O", 0.3603, 0.3214, 0.1535], ["O", 0.0078, 0.6884, 0.55], ["Si", 0.7417, 0.6295, 0.4561], ["O", 0.0519, 0.8286, 0.391], ["Si", 0.9324, 0.5236, 0.3318], ["O", 0.7521, 0.7421, 0.524], ["Si", 0.6615, 0.2955, 0.615], ["O", 0.3632, 0.7725, 0.9794], ["O", 0.4158, 0.6708, 0.3579], ["Si", 0.29, 0.0632, 0.3499], ["O", 0.4734, 0.4831, 0.0723], ["O", 0.633, 0.3421, 0.1296], ["O", 0.866, 0.0893, 0.4837], ["O", 0.941, 0.8846, 0.0378], ["O", 0.908, 0.4765, 0.21], ["O", 0.7384, 0.9094, 0.9664], ["Si", 0.9825, 0.3956, 0.5358], ["O", 0.575, 0.3442, 0.5309], ["O", 0.7403, 0.5368, 0.5514], ["O", 0.336, 0.1392, 0.0352], ["O", 0.0585, 0.9772, 0.7858], ["O", 0.7173, 0.1435, 0.2679], ["Si", 0.1434, 0.8681, 0.3064], ["Si", 0.7278, 0.0122, 0.2653], ["Si", 0.8223, 0.9648, 0.4898], ["O", 0.6038, 0.9624, 0.2567], ["Si", 0.4911, 0.671, 0.662], ["O", 0.3548, 0.8331, 0.4961], ["O", 0.1198, 0.771, 0.8196], ["O", 0.4776, 0.4682, 0.3847], ["O", 0.778, 0.7591, 0.1197], ["Si", 0.4932, 0.2142, 0.7337], ["O", 0.1442, 0.9186, 0.9731], ["Si", 0.3202, 0.2146, 0.5594], ["Si", 0.7904, 0.4884, 0.6621], ["Si", 0.3664, 0.1961, 0.9189], ["O", 0.47, 0.601, 0.5531], ["O", 0.4771, 0.3453, 0.7457], ["O", 0.1831, 0.9884, 0.3438], ["O", 0.5343, 0.5935, 0.7589], ["O", 0.9845, 0.2619, 0.5457], ["Si", 0.4778, 0.8232, 0.0218], ["Ga", 0.3747, 0.8126, 0.8364], ["O", 0.0518, 0.5775, 0.3409], ["Si", 0.3713, 0.404, 0.0486], ["O", 0.8759, 0.131, 0.6898], ["Si", 0.1579, 0.4532, 0.9356], ["O", 0.1305, 0.8608, 0.5957], ["O", 0.366, 0.3173, 0.4895], ["O", 0.4707, 0.1504, 0.8494], ["O", 0.7958, 0.9767, 0.1584], ["Si", 0.8273, 0.6061, 0.8851], ["O", 0.9203, 0.4246, 0.4214], ["O", 0.623, 0.6271, 0.3971], ["O", 0.5667, 0.7412, 0.0738], ["Si", 0.1855, 0.2653, 0.7694], ["Si", 0.4834, 0.3463, 0.4348], ["O", 0.8542, 0.5124, 0.9714], ["O", 0.9204, 0.8921, 0.5412], ["Ga", 0.9998, 0.1029, 0.7566], ["O", 0.4586, 0.9249, 0.1047], ["O", 0.0995, 0.8747, 0.1828], ["O", 0.2369, 0.6678, 0.4958], ["O", 0.3726, 0.73, 0.707], ["Si", 0.4989, 0.5916, 0.4229], ["Ga", 0.6108, 0.2378, 0.2313], ["Si", 0.6841, 0.6809, 0.0686], ["Ga", 0.5666, 0.4517, 0.7973], ["Si", 0.0606, 0.6847, 0.8998], ["Si", 0.6036, 0.4504, 0.0602], ["O", 0.5256, 0.8504, 0.8918], ["O", 0.2917, 0.1196, 0.4698], ["O", 0.2222, 0.2545, 0.641], ["O", 0.7887, 0.5686, 0.7656], ["Si", 0.4863, 0.9967, 0.2136], ["O", 0.7711, 0.2646, 0.5529], ["O", 0.0612, 0.2291, 0.7861], ["Si", 0.3622, 0.1898, 0.1558], ["O", 0.3966, 0.322, 0.9478], ["O", 0.2721, 0.9092, 0.7876], ["O", 0.6182, 0.1964, 0.6908], ["O", 0.931, 0.6858, 0.8715], ["O", 0.3969, 0.9908, 0.3109], ["Ga", 0.6773, 0.826, 0.8644], ["O", 0.1161, 0.5677, 0.8846], ["O", 0.8342, 0.6103, 0.3653], ["O", 0.2464, 0.7844, 0.3069], ["O", 0.1946, 0.3838, 0.8287], ["Si", 0.8773, 0.187, 0.5699], ["O", 0.4143, 0.1655, 0.6393], ["O", 0.7859, 0.946, 0.3641], ["Si", 0.6941, 0.8186, 0.6156], ["O", 0.7443, 0.8133, 0.7374], ["O", 0.6711, 0.5574, 0.1094], ["O", 0.6272, 0.4398, 0.9306], ["O", 0.9069, 0.4348, 0.6415], ["O", 0.6931, 0.399, 0.7005], ["O", 0.0975, 0.4576, 0.5429], ["O", 0.281, 0.1538, 0.2518]]}, "structure_after_r2scan": {"lattice_angstrom": [[12.288, 0.117, 0.107], [0.117, 12.211, 0.083], [0.107, 0.083, 12.034]], "sites_fractional": [["O", 0.7194, 0.6776, 0.932], ["O", 0.0747, 0.7259, 0.0303], ["O", 0.7115, 0.9422, 0.5675], ["O", 0.518, 0.2592, 0.345], ["Si", 0.1481, 0.907, 0.8393], ["Si", 0.026, 0.81, 0.5265], ["Ga", 0.9519, 0.4649, 0.0686], ["Si", 0.314, 0.7371, 0.4006], ["O", 0.4867, 0.13, 0.1793], ["O", 0.0682, 0.4004, 0.0091], ["O", 0.2654, 0.1881, 0.8454], ["Si", 0.8087, 0.879, 0.0676], ["O", 0.5623, 0.78, 0.6315], ["O", 0.2646, 0.4751, 0.018], ["Ga", 0.1039, 0.5889, 0.4785], ["Si", 0.0614, 0.8559, 0.06], ["Ga", 0.26, 0.7889, 0.6027], ["O", 0.3602, 0.3232, 0.1604], ["O", 0.0088, 0.682, 0.5523], ["Si", 0.7399, 0.6292, 0.45], ["O", 0.0518, 0.8267, 0.3932], ["Si", 0.935, 0.5247, 0.3286], ["O", 0.7441, 0.7434, 0.5149], ["Si", 0.6636, 0.2969, 0.6144], ["O", 0.362, 0.7756, 0.9831], ["O", 0.4167, 0.6705, 0.3479], ["Si", 0.2895, 0.0594, 0.3562], ["O", 0.4725, 0.4846, 0.0756], ["O", 0.6317, 0.3397, 0.129], ["O", 0.8681, 0.0854, 0.4881], ["O", 0.9357, 0.8841, 0.0336], ["O", 0.9123, 0.4772, 0.2066], ["O", 0.733, 0.9069, 0.9634], ["Si", 0.9848, 0.3915, 0.5339], ["O", 0.5764, 0.3477, 0.531], ["O", 0.7425, 0.5372, 0.5485], ["O", 0.3348, 0.1419, 0.0419], ["O", 0.0634, 0.9878, 0.7799], ["O", 0.7168, 0.1405, 0.2699], ["Si", 0.141, 0.8699, 0.3062], ["Si", 0.7268, 0.0093, 0.2671], ["Si", 0.8229, 0.9623, 0.4928], ["O", 0.6035, 0.9607, 0.2631], ["Si", 0.4891, 0.6729, 0.6594], ["O", 0.3492, 0.8297, 0.4878], ["O", 0.1175, 0.7782, 0.8204], ["O", 0.4758, 0.4677, 0.3827], ["O", 0.775, 0.7563, 0.1195], ["Si", 0.4965, 0.2142, 0.7361], ["O", 0.1384, 0.9245, 0.9737], ["Si", 0.3234, 0.2114, 0.5631], ["Si", 0.7919, 0.4874, 0.6605], ["Si", 0.3683, 0.1987, 0.9239], ["O", 0.4702, 0.6052, 0.5485], ["O", 0.4789, 0.3455, 0.7465], ["O", 0.1829, 0.9867, 0.3489], ["O", 0.5336, 0.594, 0.7567], ["O", 0.9862, 0.2574, 0.5424], ["Si", 0.4766, 0.8232, 0.0223], ["Ga", 0.3728, 0.8148, 0.8365], ["O", 0.0529, 0.5776, 0.3371], ["Si", 0.372, 0.4064, 0.0533], ["O", 0.8774, 0.1383, 0.6958], ["Si", 0.163, 0.4575, 0.9347], ["O", 0.1286, 0.8529, 0.5982], ["O", 0.3678, 0.3151, 0.4921], ["O", 0.4734, 0.1507, 0.8547], ["O", 0.7901, 0.9743, 0.1553], ["Si", 0.8295, 0.6069, 0.8825], ["O", 0.9229, 0.4247, 0.4196], ["O", 0.6235, 0.6223, 0.3892], ["O", 0.5654, 0.7394, 0.0738], ["Si", 0.1884, 0.2703, 0.7728], ["Si", 0.484, 0.3462, 0.4362], ["O", 0.8562, 0.5099, 0.9681], ["O", 0.9175, 0.8856, 0.5467], ["Ga", 0.003, 0.1158, 0.7602], ["O", 0.462, 0.9258, 0.1057], ["O", 0.0902, 0.8836, 0.1847], ["O", 0.2372, 0.6625, 0.489], ["O", 0.3693, 0.7298, 0.7061], ["Si", 0.499, 0.5913, 0.4165], ["Ga", 0.6102, 0.2346, 0.2316], ["Si", 0.6831, 0.6785, 0.069], ["Ga", 0.5657, 0.4518, 0.7965], ["Si", 0.06, 0.69, 0.9016], ["Si", 0.6024, 0.4508, 0.0614], ["O", 0.5231, 0.8498, 0.8891], ["O", 0.2941, 0.1141, 0.4776], ["O", 0.2232, 0.2529, 0.6429], ["O", 0.7927, 0.5698, 0.7622], ["Si", 0.4875, 0.9952, 0.2163], ["O", 0.7729, 0.2653, 0.5492], ["O", 0.0637, 0.2393, 0.7938], ["Si", 0.3624, 0.1914, 0.1627], ["O", 0.3995, 0.3236, 0.9523], ["O", 0.2723, 0.9143, 0.7898], ["O", 0.6214, 0.1964, 0.6913], ["O", 0.9315, 0.6874, 0.8726], ["O", 0.3959, 0.9869, 0.3136], ["Ga", 0.6739, 0.8243, 0.8617], ["O", 0.1186, 0.5733, 0.886], ["O", 0.8357, 0.6121, 0.36], ["O", 0.2435, 0.7841, 0.298], ["O", 0.202, 0.3908, 0.8251], ["Si", 0.8783, 0.1862, 0.5699], ["O", 0.4183, 0.1641, 0.6435], ["O", 0.79, 0.9445, 0.365], ["Si", 0.6891, 0.8177, 0.6118], ["O", 0.7409, 0.8046, 0.7332], ["O", 0.6701, 0.5548, 0.1117], ["O", 0.6273, 0.4425, 0.9299], ["O", 0.9073, 0.4293, 0.6411], ["O", 0.6946, 0.3993, 0.7003], ["O", 0.0991, 0.451, 0.5405], ["O", 0.2814, 0.155, 0.2607]]}, "run_times": ["r²SCAN and HSE06 on the channel's crystal in our DFT code (8 atoms): 52 s on 16 vCPUs (AMD EPYC).", "melt, quench and vibrations of the glass with PET-MAD, 6 runs (116 atoms): 928 to 2,333 s each on 4 vCPUs (AMD EPYC, Intel Xeon).", "r²SCAN relaxation of the glass in our DFT code, 6 runs (116 atoms): 116 to 770 s each on 16 vCPUs (AMD EPYC, Intel Xeon).", "levels of the glass in our DFT code, once with HSE06 and twice with dielectric-dependent PBE0, 6 runs (116 atoms): 387 to 1,150 s each on 16 vCPUs (AMD EPYC, Intel Xeon).", "melt and quench of the insulator on the channel with PET-MAD, 10 runs (274 atoms): 625 to 1,544 s each on 16 vCPUs (AMD EPYC, Intel Xeon).", "r²SCAN relaxation of the stack in our DFT code, 10 runs (274 atoms): 348 to 526 s each on 16 vCPUs (AMD EPYC, Intel Xeon)."]}